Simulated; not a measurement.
{"formula": "C14H12N2O", "space_group": "P-1", "property": "electric field gradients and quadrupole couplings", "method": {"name": "r²SCAN+rVV10", "program": "dft", "known_error": "In our tests on 74 crystals, 83 quadrupole couplings of various elements lay typically 10% from the measured ones, and within 25% four times in five, though small ones can be far off."}, "notes": ["The gradients are for atoms at rest. Vzz is the tensor's principal value of largest size. A coupling is the size of eQVzz/h, for the isotope's tabulated quadrupole moment Q (Stone, IAEA, INDC(NDS)-0833, 2021). A site's number counts its element's sites in the structure's order.", "Our tests had no ²H, and no ¹⁴N in a molecule. Where water or a CH₃, NH₃ or NH₄ group turns, a measured coupling is an average, and can be far smaller.", "The remaining notes are on the crystal's structure and ground state.", "In a crystal of molecules, the gap in r²SCAN+rVV10 was typically 35 to 45% narrower than by G₀W₀ in our tests."], "caution": "Some of these results are doubtful; see the notes after them.", "values": {"sites": {"C1": {"Vzz_1e21_V_per_m2": 1.93, "asymmetry": 0.31}, "C2": {"Vzz_1e21_V_per_m2": 1.85, "asymmetry": 0.24}, "C3": {"Vzz_1e21_V_per_m2": 2.99, "asymmetry": 0.36}, "C4": {"Vzz_1e21_V_per_m2": -2.0, "asymmetry": 0.19}, "C5": {"Vzz_1e21_V_per_m2": 1.99, "asymmetry": 0.14}, "C6": {"Vzz_1e21_V_per_m2": 2.22, "asymmetry": 0.94}, "C7": {"Vzz_1e21_V_per_m2": 2.78, "asymmetry": 0.31}, "C8": {"Vzz_1e21_V_per_m2": -3.74, "asymmetry": 0.51}, "C9": {"Vzz_1e21_V_per_m2": -3.6, "asymmetry": 0.42}, "C10": {"Vzz_1e21_V_per_m2": 1.94, "asymmetry": 0.4}, "C11": {"Vzz_1e21_V_per_m2": 2.96, "asymmetry": 0.14}, "C12": {"Vzz_1e21_V_per_m2": 1.14, "asymmetry": 0.2}, "C13": {"Vzz_1e21_V_per_m2": 2.54, "asymmetry": 0.35}, "C14": {"Vzz_1e21_V_per_m2": 2.82, "asymmetry": 0.18}, "H1": {"Vzz_1e21_V_per_m2": 2.92, "asymmetry": 0.05, "isotope": "2H", "quadrupole_coupling_size_MHz": 0.201, "highest_NQR_line_MHz": 0.153}, "H2": {"Vzz_1e21_V_per_m2": 2.91, "asymmetry": 0.07, "isotope": "2H", "quadrupole_coupling_size_MHz": 0.201, "highest_NQR_line_MHz": 0.155}, "H3": {"Vzz_1e21_V_per_m2": 2.94, "asymmetry": 0.05, "isotope": "2H", "quadrupole_coupling_size_MHz": 0.203, "highest_NQR_line_MHz": 0.155}, "H4": {"Vzz_1e21_V_per_m2": 2.79, "asymmetry": 0.05, "isotope": "2H", "quadrupole_coupling_size_MHz": 0.193, "highest_NQR_line_MHz": 0.147}, "H5": {"Vzz_1e21_V_per_m2": 2.71, "asymmetry": 0.02, "isotope": "2H", "quadrupole_coupling_size_MHz": 0.187, "highest_NQR_line_MHz": 0.141}, "H6": {"Vzz_1e21_V_per_m2": 2.93, "asymmetry": 0.06, "isotope": "2H", "quadrupole_coupling_size_MHz": 0.202, "highest_NQR_line_MHz": 0.155}, "H7": {"Vzz_1e21_V_per_m2": 2.83, "asymmetry": 0.03, "isotope": "2H", "quadrupole_coupling_size_MHz": 0.195, "highest_NQR_line_MHz": 0.148}, "H8": {"Vzz_1e21_V_per_m2": 2.88, "asymmetry": 0.05, "isotope": "2H", "quadrupole_coupling_size_MHz": 0.199, "highest_NQR_line_MHz": 0.152}, "H9": {"Vzz_1e21_V_per_m2": 2.87, "asymmetry": 0.06, "isotope": "2H", "quadrupole_coupling_size_MHz": 0.198, "highest_NQR_line_MHz": 0.151}, "H10": {"Vzz_1e21_V_per_m2": 2.89, "asymmetry": 0.08, "isotope": "2H", "quadrupole_coupling_size_MHz": 0.2, "highest_NQR_line_MHz": 0.154}, "H11": {"Vzz_1e21_V_per_m2": 2.93, "asymmetry": 0.08, "isotope": "2H", "quadrupole_coupling_size_MHz": 0.203, "highest_NQR_line_MHz": 0.156}, "H12": {"Vzz_1e21_V_per_m2": 2.79, "asymmetry": 0.03, "isotope": "2H", "quadrupole_coupling_size_MHz": 0.193, "highest_NQR_line_MHz": 0.146}, "O": {"Vzz_1e21_V_per_m2": 13.7, "asymmetry": 0.23, "isotope": "17O", "quadrupole_coupling_size_MHz": 8.47, "highest_NQR_line_MHz": 2.51}, "N1": {"Vzz_1e21_V_per_m2": -8.7, "asymmetry": 0.02, "Vzz_axis": "at 57° to its shortest bond (to C)", "isotope": "14N", "quadrupole_coupling_size_MHz": 4.3, "highest_NQR_line_MHz": 3.25}, "N2": {"Vzz_1e21_V_per_m2": -7.81, "asymmetry": 0.07, "Vzz_axis": "at 49° to its shortest bond (to C)", "isotope": "14N", "quadrupole_coupling_size_MHz": 3.86, "highest_NQR_line_MHz": 2.96}}}, "structure": {"cell": {"a": 6.824, "b": 9.072, "c": 9.229, "alpha": 84.3, "beta": 78.04, "gamma": 69.56}, "sites": [["C", "2i", -0.0225, 0.3308, 0.141], ["C", "2i", 0.0105, 0.1701, 0.0906], ["C", "2i", 0.1111, 0.6277, 0.7033], ["C", "2i", 0.184, 0.4686, 0.6632], ["C", "2i", 0.1997, 0.2098, 0.1056], ["C", "2i", 0.1981, 0.7002, 0.4553], ["C", "2i", 0.2074, 0.8225, 0.3495], ["C", "2i", 0.2622, 0.4304, 0.5169], ["C", "2i", 0.2757, 0.2208, 0.6537], ["C", "2i", 0.2752, 0.5425, 0.4031], ["C", "2i", 0.2883, 0.7901, 0.2024], ["C", "2i", 0.3342, 0.0496, 0.6811], ["C", "2i", 0.3542, 0.5124, 0.2516], ["C", "2i", 0.3604, 0.6352, 0.1529], ["H", "2i", 0.0151, 0.8352, 0.0203], ["H", "2i", 0.0621, 0.5724, 0.9384], ["H", "2i", 0.0399, 0.908, 0.8258], ["H", "2i", 0.1477, 0.9426, 0.3873], ["H", "2i", 0.2474, -0.0016, 0.6254], ["H", "2i", 0.2736, 0.1602, 0.2007], ["H", "2i", 0.2998, 0.0261, 0.7999], ["H", "2i", 0.3013, 0.232, 0.0053], ["H", "2i", 0.2962, 0.8854, 0.1232], ["H", "2i", 0.4095, 0.3922, 0.2154], ["H", "2i", 0.4197, 0.6142, 0.0359], ["H", "2i", 0.5037, 0.9919, 0.6397], ["O", "2i", 0.3211, 0.2717, 0.5083], ["N", "2i", 0.1191, 0.7388, 0.6003], ["N", "2i", 0.1942, 0.332, 0.7482]], "relaxed_in": "r²SCAN+rVV10", "starting_structure": "a measured one from the Crystallography Open Database"}, "ground_state": {"method": "r²SCAN+rVV10", "program": "dft", "energy_above_hull_meV_per_atom": 208, "magnetic_order": "none"}, "notes_on_the_results": {"notes": ["By Löwdin's projections, N1's p orbital along the axis of Vzz holds 1.61 electrons, and the two across it 1.17 each on average; N2's p orbital along the axis of Vzz holds 1.58 electrons, and the two across it 1.17 each on average. These counts move charge from anions to cations, so they compare only between sites with like neighbours, and to about 0.03 electron. In our tests such counts followed large changes of a gradient, but not always those of about 10%.", "Where the asymmetry is near 1, Vzz's sign and axis say little.", "The remaining notes are on the crystal's structure and ground state.", "Its volume ends 9% smaller than in the measured structure from which it began. The calculation leaves out thermal and zero-point expansion."]}, "run_times": {"this_property": ["r²SCAN+rVV10 single point with electric field gradients (58 atoms, 90 k-points): 28 s on 16 vCPUs (Intel Xeon).", "r²SCAN+rVV10 single point (58 atoms, 90 k-points): 34 s on 16 vCPUs (Intel Xeon).", "Together these used 17 vCPU-minutes."]}}